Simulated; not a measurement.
{"formula": "Na2NpI6", "space_group": "R-3", "property": "magnetic ordering temperature, exchange couplings and magnons", "method": {"name": "r²SCAN+rVV10 fit to collinear orders' energies, with a classical Monte Carlo", "program": "The DFT code and UppASD 6.0.2", "known_error": "Our tests had too few crystals with such spins to give its error."}, "notes": ["The couplings are from the energies of collinear orders, with the relaxed crystal held. 10 runs were made, in cells of up to 36 atoms. The k-meshes have 8 to 18 points.", "The Curie–Weiss temperature is much rougher than an ordering temperature, and can have the wrong sign where couplings compete.", "With the same couplings, quantum spins S would have mean-field and Curie–Weiss temperatures (S + 1)/S times as large as these classical ones.", "The remaining notes are on the crystal's structure and ground state.", "A partly filled 5f shell has several states in r²SCAN, and a calculation can end in one that is up to 0.1 eV per atom above the lowest, with another gap and another ranking of the magnetic orders.", "The ground state's moments on neptunium are the spins alone, without the orbital moments that spin–orbit coupling brings. The real moments on neptunium, and their order, may be quite different, or they may vanish.", "r²SCAN puts the filled 5f levels of neptunium too high and the empty ones too low, so the real gap may be much wider than r²SCAN's, as it was by 1.5 to 2 eV in our tests of three dioxides.", "With spin–orbit coupling a gap in r²SCAN+rVV10 is usually too narrow, so it needn't be nearer the real one than the gap without.", "r²SCAN+rVV10 can choose the wrong magnetic order, or give one to a crystal that really has none."], "caution": "Some of these results are doubtful; see the notes after them.", "values": {"neel_temperature_K": null}, "structure": {"cell": {"a": 7.695, "c": 20.71}, "sites": [["Na", "6c", 0, 0, 0.3305], ["Np", "3a", 0, 0, 0], ["I", "18f", -0.0064, 0.3128, 0.9146]], "relaxed_in": "r²SCAN+rVV10", "starting_structure": "a calculated one, made by putting other elements into a structure from the Materials Project or the Crystallography Open Database and relaxing it with the learned potential PET-OMat"}, "ground_state": {"method": "r²SCAN+rVV10", "program": "dft", "energy_above_hull_meV_per_atom": 0, "magnetic_order": "antiferromagnetic"}, "notes_on_the_results": {"notes": ["Because of the f moments of Np, none of the figures below is given as a value.", "They are fitted to E = −Σ J e·e over pairs of unit vectors, so a positive J favours parallel spins. There are 2 couplings, out to 8.2 Å, which take in those of longer bonds. The fit misses the energies by 0.02 meV per spin, where those energies span 0.77 meV per spin. So large a misfit could hide weak couplings that matter, so the results are rough. The spins are Np 3.0 μB, by the orders' net moments. Spin–orbit coupling is left out, and the functional describes the f moments of Np badly, so what follows may be far from the truth.", "The chief couplings in meV, each with the first atom's number of such neighbours and how their spins lie: Np–Np −0.09 (6 at 7.69 Å, 67% opposed), −0.11 (6 at 8.21 Å, 67% opposed).", "All of one atom's couplings add up to: Np +0.39 meV. In such a sum each counts as positive where it favours this order. In the model, parallel spins lie 0.78 meV per spin above this order, with the structure held.", "Cooled in UppASD, the model ends in a spiral or canted state, under 0.01 meV per spin below this order. That gain is only 1.1% of the cooled state's energy. In that state the Np–Np pairs at 8.21 Å that are parallel in this order have a mean cosine of +0.56, and the Np–Np pairs at 8.21 Å that are opposed in this order have a mean cosine of −0.88. That is so near to this order that it counts as the same.", "In a classical Monte Carlo (UppASD) it orders at 0.49 K, against 1.5 K in mean field. In one direction the order has next to no stiffness, so the Monte Carlo's figure depends much on the shape of the sample that was simulated, and isn't given as a value. The Curie–Weiss temperature is −4.5 K for these classical spins.", "Since this order isn't stable in the model, it has no magnons.", "The remaining notes are on the crystal's structure and ground state.", "The spins lie 7.7 Å or more apart and hardly couple, so they would be paramagnetic at all but the lowest temperatures.", "The ground state's band edges weren't searched for again with spin–orbit coupling, so its gap with that may be too wide."]}, "run_times": {"this_property": ["r²SCAN+rVV10 single point, 8 runs (spin-polarised): from 1.7 min (18 atoms, 18 k-points) to 8.3 min (36 atoms, 8 k-points) on 16 vCPUs (Intel Xeon), summing to 37 min.", "r²SCAN+rVV10 single point, 2 runs (18 atoms, 16 k-points, spin-polarised): 3.9 to 5.9 min each on 4 vCPUs (Intel Xeon).", "UppASD, classical Heisenberg Monte Carlo temperature scan with the model's ground state (2 spins and 12 couplings per cell, supercells of some thousands of spins): 82 s on 16 vCPUs (AMD EPYC).", "Together these used 11 vCPU-hours."]}}